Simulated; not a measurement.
{"formula": "C32H22Cd2N6O14", "space_group": "P-1", "property": "one free layer's structure and bands, and the energy to peel it off the crystal", "method": {"name": "r²SCAN+rVV10, with HSE06 for the gap that is marked so", "program": "dft", "known_error": "In our tests its exfoliation energies lay within the wide scatter of measurements for three crystals and 35% under the one measurement for a fourth, the gaps of 11 monolayers were on average a fifth narrower than tunnelling spectra give on a substrate (which itself narrows them), and the ionisation energies of three dichalcogenides were within 0.15 eV of the usual values on a substrate, so that with the narrow gaps their affinities came out 0.4 to 0.6 eV too large, while wide-gap BN's ionisation energy was 1.5 eV too small. Those tests were all without HSE06."}, "notes": ["Here k is in the reciprocal vectors of the layer's cell.", "The layer's values leave out spin–orbit coupling.", "The shortest contact between the crystal's layers is H–H.", "The layer was relaxed with about 14 Å of vacuum between its images, keeping its symmetry, and wasn't tested for distortions or unstable vibrations. Its cell is converged to about 0.3% by its stress, with any steps made between relaxations in fixed cells.", "The space group and the ground state are the bulk crystal's, as are the sizes of the errors in the later notes, though their warnings about the method hold for the layer too.", "The remaining notes are on the crystal's structure and ground state.", "The gap in r²SCAN+rVV10 is typically 20 to 30% too narrow, by our tests."], "caution": "Some of these results are doubtful; see the notes after them.", "values": {"exfoliation_energy_meV_per_Å2": 17.2, "exfoliation_energy_meV_per_atom": 19, "layer_band_gap_eV": 2.89, "layer_gap_is_direct": null, "layer_least_direct_gap_eV": 2.89, "layer_least_direct_gap_at": "Γ", "layer_band_gap_hse06_eV": 4.1, "layer_ionisation_energy_eV": 7.11, "layer_electron_affinity_eV": 4.22, "layer_magnetic_order": "none", "layer_thickness_between_outermost_nuclei_Å": 12.31, "layer_strain_when_freed_percent": {"least": -0.8, "greatest": 0.8}, "layer_spacing_in_the_crystal_Å": 9.67, "shortest_contact_between_layers_Å": 2.34}, "structure": {"free_layer": {"layer_group_in_its_standard_setting": "p-1", "cell": {"a": 8.426, "b": 10.131, "gamma": 102.92}, "columns": ["element", "x", "y", "height_Å"], "atoms": [["Cd", 0.5516, 0.6395, -1.227], ["Cd", 0.4484, 0.3605, 1.227], ["C", 0.7894, 0.1864, -4.453], ["C", 0.731, 0.292, -3.914], ["C", 0.7563, 0.0585, -3.887], ["C", 0.0775, 0.566, -3.593], ["C", 0.2304, 0.5595, -3.12], ["C", 0.9775, 0.6256, -2.801], ["C", 0.6412, 0.2704, -2.735], ["C", 0.6635, 0.0366, -2.723], ["C", 0.6079, 0.1429, -2.133], ["C", 0.5878, 0.3886, -2.131], ["C", 0.627, 0.8978, -2.112], ["C", 0.0359, 0.678, -1.562], ["C", 0.1902, 0.6668, -1.165], ["C", 0.0871, 0.0889, -1.001], ["C", 0.1342, 0.9565, -0.647], ["C", 0.9334, 0.7347, -0.602], ["C", 0.0666, 0.2653, 0.602], ["C", 0.8658, 0.0435, 0.647], ["C", 0.9129, 0.9111, 1.001], ["C", 0.8098, 0.3332, 1.165], ["C", 0.9641, 0.322, 1.562], ["C", 0.373, 0.1022, 2.112], ["C", 0.4122, 0.6114, 2.131], ["C", 0.3921, 0.8571, 2.133], ["C", 0.3365, 0.9634, 2.723], ["C", 0.3588, 0.7296, 2.735], ["C", 0.0225, 0.3744, 2.801], ["C", 0.7696, 0.4405, 3.12], ["C", 0.9225, 0.434, 3.593], ["C", 0.2437, 0.9415, 3.887], ["C", 0.269, 0.708, 3.914], ["C", 0.2106, 0.8136, 4.453], ["O", 0.936, 0.1156, -6.154], ["O", 0.931, 0.3284, -6.069], ["O", 0.5962, 0.4917, -2.851], ["O", 0.6948, 0.8103, -2.618], ["O", 0.5317, 0.8743, -1.125], ["O", 0.5421, 0.3829, -0.926], ["O", 0.8024, 0.6624, -0.211], ["O", 0.1976, 0.3376, 0.211], ["O", 0.4579, 0.6171, 0.926], ["O", 0.4683, 0.1257, 1.125], ["O", 0.3052, 0.1897, 2.618], ["O", 0.4038, 0.5083, 2.851], ["O", 0.069, 0.6716, 6.069], ["O", 0.064, 0.8844, 6.154], ["N", 0.8929, 0.2117, -5.655], ["N", 0.2851, 0.6087, -1.925], ["N", 0.9931, 0.8597, -0.115], ["N", 0.0069, 0.1403, 0.115], ["N", 0.7149, 0.3913, 1.925], ["N", 0.1071, 0.7883, 5.655], ["H", 0.0385, 0.5253, -4.57], ["H", 0.7547, 0.39, -4.393], ["H", 0.8014, 0.9768, -4.333], ["H", 0.3136, 0.5151, -3.705], ["H", 0.8574, 0.6329, -3.133], ["H", 0.0022, 0.0722, -1.846], ["H", 0.1785, 0.9154, -1.541], ["H", 0.1951, 0.1654, -1.268], ["H", 0.5394, 0.1255, -1.206], ["H", 0.2405, 0.7055, -0.207], ["H", 0.7673, 0.0252, -0.087], ["H", 0.2327, 0.9748, 0.087], ["H", 0.7595, 0.2945, 0.207], ["H", 0.4606, 0.8745, 1.206], ["H", 0.8049, 0.8346, 1.268], ["H", 0.8215, 0.0846, 1.541], ["H", 0.9979, 0.9278, 1.846], ["H", 0.1426, 0.3671, 3.133], ["H", 0.6864, 0.4849, 3.705], ["H", 0.1986, 0.0232, 4.333], ["H", 0.2453, 0.61, 4.393], ["H", 0.9615, 0.4747, 4.57]], "relaxed_in": "r²SCAN+rVV10"}, "bulk_crystal": {"cell": {"a": 8.391, "b": 10.138, "c": 10.331, "alpha": 108.31, "beta": 95.06, "gamma": 102.06}, "sites": [["Cd", "2i", 0.0283, 0.0919, 0.3726], ["C", "2i", 0.0467, 0.8085, 0.2785], ["C", "2i", 0.0663, 0.5623, 0.2795], ["C", "2i", 0.0849, 0.317, 0.2814], ["C", "2i", 0.0932, 0.6692, 0.2198], ["C", "2i", 0.1142, 0.4352, 0.2213], ["C", "2i", 0.1699, 0.6501, 0.1033], ["C", "2i", 0.1945, 0.4173, 0.1073], ["C", "2i", 0.2224, 0.526, 0.0513], ["C", "2i", 0.328, 0.0561, 0.8219], ["C", "2i", 0.3316, 0.8751, 0.6219], ["C", "2i", 0.3796, 0.5698, 0.5663], ["C", "2i", 0.4267, 0.4456, 0.5993], ["C", "2i", 0.4197, 0.2117, 0.4347], ["C", "2i", 0.4221, 0.02, 0.2092], ["C", "2i", 0.4918, 0.0689, 0.8709], ["C", "2i", 0.4952, 0.8801, 0.6637], ["O", "2i", 0.0243, 0.849, 0.4027], ["O", "2i", 0.0136, 0.3324, 0.3855], ["O", "2i", 0.0387, 0.8821, 0.2015], ["O", "2i", 0.1355, 0.2072, 0.2242], ["O", "2i", 0.2977, 0.153, 0.475], ["O", "2i", 0.3344, 0.6056, 0.8848], ["O", "2i", 0.3554, 0.3976, 0.8887], ["N", "2i", 0.2502, 0.9611, 0.6992], ["N", "2i", 0.31, 0.5084, 0.9333], ["N", "2i", 0.4856, 0.3539, 0.4839], ["H", "2i", 0.0087, 0.5771, 0.3715], ["H", "2i", 0.1871, 0.7315, 0.0554], ["H", "2i", 0.2336, 0.3199, 0.0644], ["H", "2i", 0.2549, 0.1221, 0.8808], ["H", "2i", 0.2625, 0.8, 0.5234], ["H", "2i", 0.2679, 0.5301, 0.4885], ["H", "2i", 0.3209, 0.3808, 0.6235], ["H", "2i", 0.2941, 0.0136, 0.1746], ["H", "2i", 0.3531, 0.6417, 0.66], ["H", "2i", 0.4503, 0.8526, 0.029], ["H", "2i", 0.4748, 0.5127, 0.3108]], "relaxed_in": "r²SCAN+rVV10", "starting_structure": "a measured one from the Crystallography Open Database"}}, "ground_state": {"method": "r²SCAN+rVV10", "program": "dft", "energy_above_hull_meV_per_atom": 298, "magnetic_order": "none"}, "notes_on_the_results": {"notes": ["The layer's gap comes out indirect, with its valence top at Γ and its conduction bottom at k = (0, 0.5), but by under 0.1 eV, too little for the method to settle.", "In HSE06, by the DFT code, at the same positions and without spin–orbit coupling, the layer's gap is 4.10 eV, direct or nearly so. The crystal's gap in HSE06 is 3.38 eV."]}, "run_times": {"this_property": ["r²SCAN+rVV10 single point, 12 runs (76 atoms): from 18 s (3×3×3 k-mesh) to 26 s (9 k-points, cell with vacuum) on 16 vCPUs (AMD EPYC), summing to 4.3 min.", "r²SCAN+rVV10 relaxation in a fixed cell, 7 runs (76 atoms): from 52 s (3×3×3 k-mesh, 9 steps) to 3.5 min (9 k-points, cell with vacuum, 23 steps) on 16 vCPUs (AMD EPYC), summing to 12 min.", "r²SCAN+rVV10 single point with band energies, 2 runs (76 atoms, 9 k-points, cell with vacuum): 65 s (bands at 37 k-points) and 86 s (bands at 46 k-points) on 16 vCPUs (AMD EPYC).", "HSE06 single point with band energies, 2 runs (76 atoms): 52 s (12 k-points, bands at 6 k-points) and 92 s (4 k-points, bands at 3 k-points, cell with vacuum) on 32 vCPUs (AMD EPYC).", "Together these used 6.3 vCPU-hours."]}}